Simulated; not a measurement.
{"formula": "MgHgZn2Se4", "space_group": "I-42m", "property": "point defect", "of": {"defect": "Hg vacancy"}, "method": {"name": "r²SCAN+rVV10 supercell at one k-point, searched from several starting structures in PBEsol, corrected for its size, and set against HSE06's band edges", "program": "VASP 6.6.1, with our DFT code for the band edges and the permittivity, and pydefect 0.10.1 for the correction", "known_error": "This sort of defect wasn't checked systematically, but donors' levels deeper than 0.1 eV were 0.4 eV from measured ones on average, and anion vacancies' 0.6 eV, and localised holes were up to 0.8 eV too deep; formation energies were 0.5 eV off for Schottky and Frenkel pairs, nearly all in halides, and a like calculation of neutral oxygen vacancies was 0.8 eV off."}, "notes": ["Charges from +4 to −2 were calculated, in a supercell of 48 atoms whose images lie 10.9 Å apart. There, at one mean-value k-point, away from Γ, VASP relaxed 39 defect structures with PBEsol, and then, with r²SCAN+rVV10, the best at each charge that the defect held. A relaxation stops, often at its first step in the second functional, once it is predicted to gain under 4 meV more in the first or 8 meV in the second, and that gain is counted. One that runs out of steps may have up to 50 meV left. The size correction (after Kumagai and Oba) uses a static permittivity of 10.7 to 10.8 by axis.", "At a charge of 0 or above, the vacancy's holes can bond the anions around it in many ways. So further starting structures brought those anions together, or moved one towards the empty site. The most promising new structures, if any, were also relaxed in r²SCAN+rVV10, and count where it finds them clearly lower. A still lower one isn't ruled out.", "The remaining notes are on the crystal's structure and ground state.", "The gap in r²SCAN+rVV10 is typically 20 to 30% too narrow, by our tests.", "With spin–orbit coupling a gap in r²SCAN+rVV10 is usually too narrow, so it needn't be nearer the real one than the gap without."], "caution": "Some of these results are doubtful; see the notes after them.", "structure": {"cell": {"a": 5.789, "c": 11.845}, "sites": [["Mg", "2a", 0, 0, 0], ["Hg", "2b", 0, 0, 0.5], ["Zn", "4d", 0, 0.5, 0.25], ["Se", "8i", 0.2421, 0.2421, 0.1352]], "relaxed_in": "r²SCAN+rVV10", "starting_structure": "a calculated one from the Alexandria database"}, "values": {"host_band_gap_eV": 1.98, "stable_charges": [2, -1, -2], "further_charges_may_be_stable": true, "transition_levels": [{"charges": "+2/-1", "above_valence_band_eV": null, "below_conduction_band_eV": null}, {"charges": "-1/-2", "above_valence_band_eV": 1.04, "below_conduction_band_eV": 0.94, "kind": "hole localised at the defect"}], "formation_energy_with_fermi_level_at_valence_band_top_eV": {"+2": 1.62, "0": 2.33, "-1": 2.53, "-2": 3.57}, "formation_energy_with_fermi_level_in_mid_gap_eV": 1.54, "growth_for_these_energies": {"favours_the_defect": "most", "chemical_potentials_from_elements_at_0_K_eV": {"Hg": -0.44}, "in_equilibrium_with": ["the phases into which the crystal would decompose, in its place", "solid HgSe from the Materials Project", "solid MgSe from the Materials Project", "solid MgSe₂ from the Materials Project"]}, "opposite_growth": {"chemical_potentials_from_elements_at_0_K_eV": {"Hg": 0.0}, "in_equilibrium_with": ["the phases into which the crystal would decompose, in its place", "elemental Hg"], "adds_to_formation_energy_eV": 0.44}, "unpaired_electrons": {"+2": 0, "-1": 1, "-2": 0}, "capture_of_a_carrier": {"charge_before": -1, "captures": "electron", "zero_phonon_line_eV": 0.94, "relaxation_energy_eV": 0.47, "mean_phonon_energy_meV": 21, "huang_rhys_factor": 22.2, "classical_barrier_to_nonradiative_capture_eV": 0.12, "emission_peak_if_radiative_eV": 0.47, "emission_width_at_300_K_eV": 0.38}}, "ground_state": {"method": "r²SCAN+rVV10", "program": "our DFT code", "energy_above_hull_meV_per_atom": 29, "magnetic_order": "none"}, "notes_on_the_results": {"notes": ["Aligned by the mean electrostatic potential, HSE06's valence-band top lies 0.30 eV below r²SCAN+rVV10's, and its conduction-band bottom 0.23 eV above r²SCAN+rVV10's, whose gap is 1.44 eV with the supercell's settings. These values leave out spin–orbit coupling, which narrows the ground state's gap by 0.11 eV. Unless it is said below, a deep level stays put while those edges move, so its depth changes by that edge's shift.", "The level (+2/−1) isn't settled, since if the localised hole comes out too deep, it comes out too near the valence band. The crossing (+2/−2) doesn't depend on that, and lies 0.49 eV above the valence-band top. At the level (−1/−2) the hole is localised on a single Se (one with 1 Mg and 2 Zn neighbours). Its energy is taken from the orbital that it empties, in the distorted cell with that orbital filled, since r²SCAN would spread it out, and moves with the valence-band top from r²SCAN to HSE06.", "At a charge of −2, its 4 nearest Se (at first 2.65 Å away) move about 0.25 Å inwards. At a charge of +2, one Se atom nearby moves 3.3 Å, into the empty site, and then has 3 Se at 2.53 to 2.67 Å. At a charge of −1 the defect has the localised hole. 64% of its orbital is on one Se, with 14% in all on two more Se nearby. The first Se's 2 bonds to Zn, of 2.40 Å, lengthen by 0.09 Å, and its bond to Mg, of 2.51 Å, lengthens by 0.09 Å. The Se moves 0.33 Å relative to those neighbours.", "At a charge of 0 it or the atoms near it can rearrange, but the best such structure that was found misses being stable by 0.10 eV where it comes nearest: one Se atom nearby moves 1.0 Å towards the site, and then has 1 Se at 2.42 Å, 1 Zn at 2.49 Å and 1 Mg at 2.59 Å, while one other Se atom moves 1.0 Å towards the site.", "These energies put the crystal 29 meV per atom above its competing phases of other formulas, which is within the functional's error, so it is taken as level with them, which narrows the chemical potentials' range or fixes them.", "At a charge of −1 the defect can capture an electron from the conduction-band bottom, which frees 0.94 eV. The atoms then move, by 4.5 amu^½ Å in mass-weighted distance, and give 0.47 eV to phonons, so the emission peaks at 0.47 eV. Of that relaxation, 0.14 eV is the correction for the cell's size, mostly for the ions' polarisation beyond it. The motion and its forces are only those within the cell. By the forces that set off that motion, the phonons' mean energy is 21 meV, and so the Huang–Rhys factor is 22. That makes the band 0.23 eV wide at half its height in the cold, and 0.38 eV at 300 K. The two states' parabolas cross 0.12 eV up, which is the classical barrier to capture without light. Any error in HSE06's gap passes into these energies. Stiff modes rule the phonons' mean energy, so the Huang–Rhys factor is a lower bound. In our tests in GaN, this method's emission peaks were 0.15 to 0.9 eV too low.", "These numbers aren't settled, and are only for information. Counted from the valence-band top, the runs put the level (+2/−1) at 0.30 eV.", "With the Fermi level less than 0.19 eV below the conduction-band bottom its energy is below zero, so it would form until it had pushed the Fermi level back.", "At a charge of +2 it has in effect become Se on Hg's site beside a vacancy of Se. No barrier to that change was calculated, so a plain vacancy may persist, with other levels. Only the nearest neighbours are listed, so longer bonds may be left out."]}, "run_times": {"this_property": ["Our DFT code, r²SCAN single point, 2 runs (8 atoms): 5 s (75 k-points) and 17 s (200 k-points) on 4 vCPUs (AMD EPYC).", "Our DFT code, r²SCAN single point with band energies, 2 runs (8 atoms, 75 k-points): 11 s (bands at 3 k-points) and 13 s (bands at 49 k-points) on 4 vCPUs (AMD EPYC).", "Our DFT code, HSE06 single point (8 atoms, 75 k-points): 39 s on 16 vCPUs (AMD EPYC).", "Our DFT code, r²SCAN single point with band energies (8 atoms, 5×5×5 k-mesh, bands at 4 k-points): 11 s on 4 vCPUs (AMD EPYC).", "Our DFT code, r²SCAN DFPT Γ-point phonons, permittivity and Born charges with their ground state (8 atoms, 147 k-points, further k-points of its own for the field's response): 54 s on 16 vCPUs (AMD EPYC).", "pydefect, finite-size charge corrections, 47 runs: 2 to 4 s each on 4 vCPUs (AMD EPYC), summing to 2.2 min.", "Its runs, timed or not, include those on the perfect crystal, and any on an element, but not those behind its hull of competing phases."]}}